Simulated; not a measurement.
{"formula": "Sr6Ag16N", "space_group": "Im-3m", "property": "electric field gradients and quadrupole couplings", "method": {"name": "r²SCAN", "program": "dft", "known_error": "In our tests on 74 crystals, 83 quadrupole couplings of various elements lay typically 10% from the measured ones, and within 25% four times in five, though small ones can be far off."}, "notes": ["The gradients are for atoms at rest. Vzz is the tensor's principal value of largest size. A coupling is the size of eQVzz/h, for the isotope's tabulated quadrupole moment Q (Stone, IAEA, INDC(NDS)-0833, 2021). A site's number counts its element's sites in the structure's order."], "caution": "Some of these results are doubtful; see the notes after them.", "structure": {"cell": {"a": 10.045}, "sites": [["Sr", "12e", 0.263, 0, 0], ["Ag", "8c", 0.25, 0.25, 0.25], ["Ag", "24h", 0, 0.339, 0.339], ["N", "2a", 0, 0, 0]], "relaxed_in": "r²SCAN", "starting_structure": "a guess, made by putting other elements into another crystal's structure, and relaxing or resizing it with learned potentials"}, "values": {"sites": {"Sr": {"Vzz_1e21_V_per_m2": -6.93, "asymmetry": 0.0, "Vzz_axis": "along ⟨100⟩ (towards a neighbouring N)", "isotope": "87Sr", "quadrupole_coupling_size_MHz": 51.1, "highest_NQR_line_MHz": 8.52}, "Ag1": {"Vzz_1e21_V_per_m2": 13.7, "asymmetry": 0.0}, "Ag2": {"Vzz_1e21_V_per_m2": 9.83, "asymmetry": 0.23}, "N": {"Vzz_1e21_V_per_m2": 0.0}}}, "ground_state": {"method": "r²SCAN", "program": "dft", "energy_above_hull_meV_per_atom": 0, "magnetic_order": "none"}, "notes_on_the_results": {"notes": ["Among the atoms of Sr, Vzz lies along 3 different directions.", "At Ag1 and Ag2, a coarser mesh of k-points may change the gradient by up to a quarter, or by 0.04 × 10²¹ V/m² where it is small."]}, "run_times": {"this_property": ["r²SCAN single point with electric field gradients, 2 runs (23 atoms): 13 s (6×6×6 k-mesh) and 44 s (8×8×8 k-mesh) on 16 vCPUs (Intel Xeon)."]}}